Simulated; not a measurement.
{"property": "core-level binding energies and their shifts (XPS)", "surface": "bare cubic TaN(100), distorted", "species": "SiH2I2 (diiodosilane), after a reaction on the surface. It is split into H2ISi (bonded to the surface's Ta) and I (bonded to the surface's Ta). Within the adsorbate 1 I–Si bond opened.", "structure_from": "r²SCAN+rVV10 in our DFT code relaxed it, after a search with a learned potential. That search was for the whole adsorbate and met this product on the way, so other products may lie lower, and the barrier to it wasn't calculated. In that functional it lies at -3.74 eV from the clean slab and the free adsorbate.", "series": ["Core levels of the products of the adsorption of the disubstituted silanes, SiH2X2, on bare cubic TaN(100), distorted, changing the group X"], "slab": "The slab was cut from the bulk crystal, with 3 atomic layers. The lowest is held at the bulk's places. The best arrangements from annealing with the learned potential PET-MAD-S were at most 0.01 eV lower in DFT. Here its cell has 48 Ta, 48 N, Si, 2 H and 2 I in all, on 1.54 nm², which makes 0.65 of the added species per nm². Real cubic TaN has vacancies. This perfect, thin slab distorts, which lifts one top N in four and lowers the energy by about 0.17 eV for each top Ta. That pattern is this cell's, not a measured one, and an adsorbate can change it. The clean face is metastable, as a rearranged form of a slab of 64 atoms lies about 0.9 eV lower in r²SCAN+rVV10.", "definition": "A binding energy is the energy that takes one electron out of that atom's core shell, with the other electrons relaxed and the nuclei held, as in the main line of an X-ray photoelectron spectrum (XPS). It counts from the Fermi level. For a shift from a gas, the clean face's work function is added. A shift is this line less the other, so that a positive one is a higher binding energy. Its initial-state part is the change in the depth of the shell's Kohn–Sham level without a hole, and its final-state part is the rest, which is negative where the hole is better screened. Satellites, multiplets and vibrations are left out.", "method": "Plane-wave PAW DFT in VASP 6.6.1, in r²SCAN, RPBE and PBEsol, all on that one structure, with a cutoff of 450 eV, real-space projectors, Gaussian smearing of 0.15 eV, a Γ-centred 3×3 mesh, and the Coulomb kernel cut off across the vacuum. The PAW files are Ta_pv, N_GW, Si_GW, H and I. Each energy is the difference of two self-consistent total energies, with and without the hole (ΔSCF). The hole is spherical and has no spin, and the rest of the core is frozen. The runs have no spin. The electron goes to the Fermi level. Our own classical correction, for a charge and its mirror image with the calculated dipole, takes out the repulsion of the hole's periodic images. Charges are Bader's, from critic2, and count the hole's own. They're only a rough guide to a shift, since a hole makes its atom's basin swell, and the border between two atoms of one element moves easily. So a species' gain of Bader electrons overstates what the hole draws from the slab, most of all where its atom is bonded to the surface. A bond here is a distance within about 0.4 Å of the sum of two covalent radii. For H that is 0.3 Å, so a line's fragment may be named without an H that bridges to the surface.", "scale": "The calculation gives only differences, so each functional is made to match one measured line of each element, which no shift depends on: Si 2p3/2 at 107.1 eV in SiH4 gas (our estimate from the 107.3 eV that Ozaki et al., 2016 give for Si 2p, which we take for the doublet's centre); I 3d5/2 at 627.56 eV in HI gas (as given by Beach, 1985); Ta 4f7/2 at 21.6 eV from the Fermi level in tantalum (as given by the X-Ray Data Booklet); N 1s at 405.52 eV in NH3 gas (as given by Jana and Herbert, 2023).", "known_errors": "Our lab check was on faces of metals, clean and with atoms or small molecules. r²SCAN missed 19 measured shifts of the substrate's own top atoms by 0.07 eV on average, or 20% of their mean size (RPBE by 0.06 eV and PBEsol by 0.06 eV), and by 0.1 at most, and had the right sign in 15 of the 15 of 0.2 eV or more. It missed 34 binding energies by 0.20 eV on average, or 0.05% (RPBE by 0.26 eV and PBEsol by 0.27 eV), and by 0.7 at most. In a change of those from one species or surface to another it missed by 0.29 eV, or 23% of the changes' mean size. That met our own marks. It had no case like this one, with such a species on this sort of substrate, so these values' errors may be larger. The scale of Ta is set in a metallic crystal, and carries over to other materials less well. On such scales r²SCAN's binding energies of gases were off from measurements by -0.1 to +0.1 eV for Sn, -1.2 to -0.3 eV for Ti, -1.1 to -0.3 eV for Cr, +0.3 to +0.4 eV for Fe and +0.2 to +0.9 eV for Co (at most 0.3%), and no other element was tested. A distance between such a line and another element's has that error too, and shifts between like compounds should be surer. On the molecules by which we chose the PAW files, r²SCAN's shifts differed on average from those of all-electron PySCF, whose whole core relaxes, by 0.18 eV for Si (7%; 6 molecules; 0.11 eV in the final-state part alone), 0.05 eV for I (1%; 3 molecules; 0.32 eV in the final-state part alone), 0.19 eV for Ta (6%; 3 molecules; 0.07 eV in the final-state part alone) and 0.04 eV for N (1%; 8 molecules; 0.02 eV in the final-state part alone). In tests on Al, Cu or Ru, a line moved by 0.02 eV on average and 0.07 at most with the holes twice as far apart, at the same coverage (6 holes, in PBEsol); by 0.01 eV on average and 0.02 at most with a finer k-mesh (6 holes, in PBEsol); by 0.04 eV on average and 0.14 at most with a cutoff of 600 eV and exact projectors (6 holes, in r²SCAN). At the top of a tall species the holes' distance moved one by 0.11 eV. No thicker slab of a metal was tested. No shift of a surface species from a free molecule was checked against measurements, and such a one also has the error of the face's vacuum level. The lines are for this coverage, and include the field of the species in the other cells. In three PBEsol tests outside metals, a quarter of the coverage moved a line by 0.14 to 0.37 eV, or 14 to 27% of the species' change to the vacuum level. A line also depends on its structure: bonds 0.02 Å shorter moved one molecule's Hf 4f by 0.22 eV.", "substrate": {"about": "Its own lines are of a hole in a supercell of 128 atoms of the bulk crystal, at the slab's calculated lattice. The scales' crystals have lattices of their own, so even a pure metal's line can differ a little from the one that sets its scale.", "doubt": "Ta's levels in the clean slab's middle lie 0.8 eV higher than the bulk's, from the Fermi level in r²SCAN. So the slab is probably too thin, or too distorted, and its lines and shifts may be off by as much.", "binding_energy_eV": {"Ta 4f7/2": {"r²SCAN": 24.02, "RPBE": 23.92, "PBEsol": 23.89}, "N 1s": {"r²SCAN": 398.42, "RPBE": 398.45, "PBEsol": 398.64}}, "clean_face's_work_function_eV": {"r²SCAN": 3.28, "RPBE": 3.18, "PBEsol": 3.49}, "work_function_with_the_species_in_r²SCAN_eV": 4.01}, "lines": [{"line": "Si 2p3/2", "atom": "Si1", "which_is": "Si in H2ISi, bonded to 2 H and I, and to Ta of the surface", "atoms_like_it_with_itself": 1, "bond_lengths_ang": {"H": [1.49, 1.49], "I": [2.69], "surface Ta": [2.64]}, "height_over_the_clean_face's_outermost_heavy_atom_ang": 2.0, "binding_energy_eV": {"r²SCAN": 100.14, "RPBE": 100.13, "PBEsol": 100.15}, "shifts": [{"from": "free SiH2I2's Si bonded to 2 H and 2 I", "eV": {"r²SCAN": -4.61, "RPBE": -4.53, "PBEsol": -4.33}, "initial-state_part_in_r²SCAN_eV": -2.25, "final-state_part_in_r²SCAN_eV": -2.36}], "in_r²SCAN": {"bader_charge_without_and_with_the_hole_e": [1.38, 0.61], "species'_gain_of_bader_electrons_with_the_hole": 0.87, "correction_for_the_hole's_images_already_included_eV": -0.01}}, {"line": "I 3d5/2", "atom": "I2", "which_is": "I, bonded to Ta of the surface", "atoms_like_it_with_itself": 1, "bond_lengths_ang": {"surface Ta": [2.82]}, "height_over_the_clean_face's_outermost_heavy_atom_ang": 2.2, "binding_energy_eV": {"r²SCAN": 619.52, "RPBE": 619.57, "PBEsol": 619.51}, "shifts": [{"from": "free SiH2I2's I bonded to Si", "eV": {"r²SCAN": -3.84, "RPBE": -3.84, "PBEsol": -3.65}, "initial-state_part_in_r²SCAN_eV": -1.56, "final-state_part_in_r²SCAN_eV": -2.28}], "in_r²SCAN": {"bader_charge_without_and_with_the_hole_e": [-0.56, 0.02], "species'_gain_of_bader_electrons_with_the_hole": 0.48, "correction_for_the_hole's_images_already_included_eV": -0.03}}, {"line": "I 3d5/2", "atom": "I3", "which_is": "I in H2ISi, bonded to Si, and to Ta of the surface", "atoms_like_it_with_itself": 1, "bond_lengths_ang": {"Si": [2.69], "surface Ta": [2.92]}, "height_over_the_clean_face's_outermost_heavy_atom_ang": 2.3, "binding_energy_eV": {"r²SCAN": 620.38, "RPBE": 620.38, "PBEsol": 620.3}, "shifts": [{"from": "free SiH2I2's I bonded to Si", "eV": {"r²SCAN": -2.98, "RPBE": -3.03, "PBEsol": -2.86}, "initial-state_part_in_r²SCAN_eV": -0.72, "final-state_part_in_r²SCAN_eV": -2.26}], "in_r²SCAN": {"bader_charge_without_and_with_the_hole_e": [-0.51, 0.02], "species'_gain_of_bader_electrons_with_the_hole": 0.54, "correction_for_the_hole's_images_already_included_eV": -0.03}}, {"line": "Ta 4f7/2", "atom": "Ta4", "which_is": "surface Ta bonded to 5 N, and to Si of the species", "atoms_like_it_with_itself": 1, "bond_lengths_ang": {"N": [2.16, 2.2, 2.26, 2.29, 2.3], "species Si": [2.64]}, "height_over_the_clean_face's_outermost_heavy_atom_ang": -0.6, "binding_energy_eV": {"r²SCAN": 23.75, "RPBE": 23.6, "PBEsol": 23.56}, "shifts": [{"from": "the substrate's own line", "eV": {"r²SCAN": -0.27, "RPBE": -0.31, "PBEsol": -0.33}, "initial-state_part_in_r²SCAN_eV": -0.37, "final-state_part_in_r²SCAN_eV": 0.1}], "in_r²SCAN": {"bader_charge_without_and_with_the_hole_e": [1.82, 1.28], "correction_for_the_hole's_images_already_included_eV": 0.0}}, {"line": "Ta 4f7/2", "atom": "Ta5", "which_is": "surface Ta bonded to 5 N, and to I of the species", "atoms_like_it_with_itself": 2, "bond_lengths_ang": {"N": [2.2, 2.23, 2.23, 2.26, 2.34], "species I": [2.82]}, "height_over_the_clean_face's_outermost_heavy_atom_ang": -0.6, "binding_energy_eV": {"r²SCAN": 23.88, "RPBE": 23.74, "PBEsol": 23.72}, "shifts": [{"from": "the substrate's own line", "eV": {"r²SCAN": -0.14, "RPBE": -0.17, "PBEsol": -0.18}, "initial-state_part_in_r²SCAN_eV": -0.2, "final-state_part_in_r²SCAN_eV": 0.06}], "in_r²SCAN": {"bader_charge_without_and_with_the_hole_e": [1.84, 1.33], "range_of_the_like_atoms'_initial-state_shifts_from_this_one_eV": [0.0, 0.08], "correction_for_the_hole's_images_already_included_eV": 0.0}}], "agreement_of_the_functionals": {"shifts_whose_sign_they_agree_on": 5, "shifts_whose_sign_they_disagree_on": 0, "their_mean_span": "0.15 eV, or 6% of the shifts' mean size"}, "clean_face's_top_atoms'_binding_energies_in_r²SCAN_eV": ["Ta bonded to 5 N, 0.7 Å deep: 23.85"], "structure": {"about": "In Å, with z along the outward normal. The atoms with lines are numbered, and the rest of the species and the slab's nearest atoms follow.", "cell_ang": [[12.409, 0.0, 0.0], [0.0, 12.409, 0.0], [0.0, 0.0, 18.0]], "atoms": ["Si1 0.00 0.00 0.00", "I2 -3.40 -0.15 0.19", "I3 2.68 -0.12 0.23", "Ta4 -0.21 -0.02 -2.63", "Ta5 -3.19 -0.14 -2.62", "H -0.18 1.19 0.88", "H -0.24 -1.20 0.85", "N -1.60 -1.64 -2.38", "N -1.74 1.56 -2.48", "N -4.85 -1.62 -2.64", "N -3.23 0.15 -4.86", "N 1.39 1.58 -2.62", "N -0.19 -0.23 -4.91", "N 1.42 -1.64 -2.63", "N -4.81 1.55 -2.63", "Ta -1.85 -1.55 -4.66", "Ta 3.03 -0.03 -2.66", "Ta -3.18 -3.05 -2.73", "Ta -1.55 1.51 -4.74", "Ta 1.21 1.46 -4.78", "Ta -4.66 -1.55 -4.83", "Ta 1.57 -1.53 -4.79", "Ta -0.23 -3.21 -2.76", "Ta -0.28 3.18 -2.73", "Ta -4.95 1.47 -4.83", "Ta -6.44 0.07 -2.74", "Ta -3.12 3.19 -2.72", "N -7.94 1.56 -2.28", "N 4.55 -1.61 -2.43"]}, "run_times": ["the ground state of a slab in VASP, in PBEsol and then RPBE and then r²SCAN (101 atoms): 1,823 s on 16 vCPUs (Intel Xeon).", "a core hole of a slab in VASP, in PBEsol and then RPBE and then r²SCAN, 5 runs (101 atoms): 2,051 to 3,368 s each on 16 vCPUs (AMD EPYC, Intel Xeon)."]}